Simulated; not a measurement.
{"formula": "LaPd4Zn", "space_group": "Cmmm", "property": "relaxed structure and formation energy", "method": {"name": "r²SCAN", "program": "dft", "known_error": "On alloys and other crystals with few anions or none in our tests, it missed measured formation enthalpies by 0.05 eV per atom and volumes by 1.5% on average. Its competing phases and elements may have used any of our builds. Put on one zero, their energies agreed within 0.13 meV per atom in nine of ten, but about one magnetic run in fifty ended in another state."}, "notes": ["A learned potential took the relaxation's first steps, and DFT finished it. No distortion of lower symmetry was looked for, except any that an order of spins or orbitals brings, so the crystal may be unstable against one.", "The hull is built from a list of measured and predicted phases of these elements, in the same method. Most of those were relaxed by a learned potential and then loosely by DFT, which in a few left the potential's cell as it was.", "In our tests the cohesive energies of 22 transition metals missed by 0.4 eV per atom on average, and a compound carries its elements' errors in proportion.", "The states at the Fermi level are averaged over about 0.1 eV.", "A label such as Pd1 counts that element's sites, in the structure's order.", "The formation energy is relative to double hcp La, fcc Pd (ferromagnetic in r²SCAN, unlike the real metal; the moments lower that metal by about 10 meV per Pd atom) and hcp Zn."], "structure": {"cell": {"a": 5.556, "b": 8.745, "c": 4.464}, "sites": [["La", "2a", 0, 0, 0], ["Pd", "4f", 0.25, 0.25, 0.5], ["Pd", "4i", 0, 0.3379, 0], ["Zn", "2c", 0.5, 0, 0.5]], "relaxed_in": "r²SCAN", "before_relaxation": {"source": "a guess, made by putting other elements into another crystal's structure, and relaxing or resizing it with learned potentials", "space_group": "Cmmm", "cell": {"a": 5.564, "b": 8.734, "c": 4.476}, "sites": [["La", "2a", 0, 0, 0], ["Pd", "4f", 0.25, 0.25, 0.5], ["Pd", "4i", 0, 0.3387, 0], ["Zn", "2c", 0.5, 0, 0.5]]}}, "values": {"formation_energy_eV_per_atom": -0.753, "energy_above_hull_meV_per_atom": 2, "cohesive_energy_eV_per_atom": 4.39, "band_gap_eV": 0.0, "states_at_fermi_level_per_eV_per_atom": 0.31, "unenhanced_sommerfeld_coefficient_mJ_per_K2_per_mol_of_atoms": 0.73, "density_g_per_cm3": 9.65, "volume_Å3_per_atom": 18.08, "magnetic_order": "none", "dimensions_of_bonding": 3, "is_polar": false, "nearest_neighbours_Å": {"Pd–Zn": 2.59, "La–Pd": 2.96}, "neighbours": {"La": "14 Pd (2 at 2.96, 4 at 3.12 and 8 at 3.42 Å) and 4 Zn at 3.56 Å", "Pd1": "2 Zn at 2.59 Å, 6 Pd (4 at 2.74 and 2 at 2.78 Å) and 4 La at 3.42 Å [distorted icosahedron]", "Pd2": "2 Zn at 2.64 Å, 7 Pd (4 at 2.74, 1 at 2.83 and 2 at 3.18 Å) and 3 La (1 at 2.96 and 2 at 3.12 Å)", "Zn": "8 Pd (4 at 2.59 and 4 at 2.64 Å) and 4 La at 3.56 Å [icosahedron]"}, "lowest_mixture_of_other_formulas": [{"formula": "La4Pd12Zn", "space_group": "Im-3m", "share_of_atoms": 0.708, "formation_energy_eV_per_atom": -0.84, "structure_is_by_analogy": true}, {"formula": "Pd5Zn3", "space_group": "Pbam", "share_of_atoms": 0.167, "formation_energy_eV_per_atom": -0.512, "structure_is_by_analogy": true}, {"formula": "PdZn", "space_group": "P4/mmm", "share_of_atoms": 0.125, "formation_energy_eV_per_atom": -0.596, "structure_is_from": "the Materials Project"}], "energy_above_that_mixture_meV_per_atom": 2}, "notes_on_the_results": {"notes": ["Learned potentials relaxed some other structures of this formula and put them higher, and DFT didn't calculate them. The nearest is in space group P-6m2, and is estimated to lie about 75 meV per atom higher.", "The relaxed crystal is itself among the listed phases, one built by analogy with a form of LaNi₄Pt.", "No lower state came from starting with parallel spins."]}, "run_times": {"relaxation_and_ground_state": ["The learned potential PET-MAD, first guess at the structure, which DFT may not use (6 atoms): 18 s on 4 vCPUs (AMD EPYC).", "r²SCAN single point, 5 runs (6 atoms): from 7 s (288 k-points, light settings) to 18 s (768 k-points) on 4 vCPUs (AMD EPYC), summing to 63 s.", "r²SCAN relaxation (6 atoms, 360 k-points, 6 steps): 18 s on 4 vCPUs (AMD EPYC).", "r²SCAN single point with band energies (6 atoms, 420 k-points, bands at 332 k-points): 10 s on 16 vCPUs (AMD EPYC).", "Together these used 9.3 vCPU-minutes."]}}